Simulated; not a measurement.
{"formula": "CuFeF6", "space_group": "Fm-3m", "property": "refractive index and optical absorption", "method": {"name": "r²SCAN+U by independent particles, moved to HSE06's gap, without excitons, local fields, phonons or spin–orbit coupling", "program": "dft", "known_error": "We have no test on magnets, and in our tests on 54 other crystals with direct gaps over 1.2 eV, it missed the refractive index measured below the gap by 3% on average."}, "notes": ["In a magnet one shift for all transitions is crude, and those within an ion's own shell, which colour many such crystals, are missing.", "The onsets share the error of HSE06's gap. In our tests on 44 magnetic insulators of 3d metals, HSE06 missed the measured gap, mostly an edge of absorption, by 0.7 eV on average, and was usually too wide.", "The remaining notes are on the crystal's structure and ground state.", "r²SCAN+U can choose the wrong magnetic order, or give one to a crystal that really has none."], "caution": "The crystal's structure or ground state is in some doubt; see the notes after the results.", "values": {"refractive_index_at_long_wavelengths": 1.86, "electronic_permittivity": 3.47, "refractive_index_at_589_nm": 2.06, "abbe_number": 4.7, "onset_of_direct_absorption_at_1_per_μm_eV": 3.17, "onset_above_band_gap_eV": 0.51, "onset_of_direct_absorption_at_10_per_μm_eV": 3.17, "direct_absorption_at_589_nm_per_μm": 0, "efficiency_of_an_ideal_solar_cell_0.5_μm_thick_by_direct_absorption_percent": 2.4}, "structure": {"cell": {"a": 7.57}, "sites": [["Cu", "4a", 0, 0, 0], ["Fe", "4b", 0.5, 0.5, 0.5], ["F", "24e", 0.2486, 0, 0]], "relaxed_in": "r²SCAN+U (U = 2.5 eV on Fe)", "starting_structure": "a calculated one from the Alexandria database"}, "ground_state": {"method": "r²SCAN+U", "program": "dft", "energy_above_hull_meV_per_atom": 19, "magnetic_order": "ferrimagnetic"}, "notes_on_the_results": {"notes": ["Every transition is moved up by 1.26 eV, which makes the least direct gap 3.17 eV, as in HSE06. The band gap in HSE06 is 2.66 eV, and without phonons nothing is absorbed between the two.", "The transition across r²SCAN+U's least direct gap, at X, is forbidden or nearly so: its Kane energy 2|p|²/m is under 0.01 eV. The first transition at that point whose mean Kane energy is 1 eV or more lies 2.79 eV higher. But absorption is strong just above that gap, so the transition across the least direct gap doesn't describe the edge.", "Up to 10 eV, the mean ε₂, smoothed by 0.1 eV, has 5 peaks, of which the lowest in energy and the most prominent are 9.1 at 3.3 eV, 1.4 at 4.9 eV, 0.82 at 5.6 eV and 3.8 at 6.6 eV.", "Sunlight (AM1.5G) offers 4.4 mA/cm² above the band gap of 2.66 eV, of which a film 500 nm thick on a mirror, with no reflection at its front, absorbs 1.1 by direct transitions. With only the radiative loss of a perfect absorber with that gap, a film's efficiency would be 2.4%. With so indirect a gap a real film also absorbs with a phonon's help, as silicon does, and could be far more efficient.", "The remaining notes are on the crystal's structure and ground state.", "The crystal lies 19 meV per atom above another structure of this formula, one from our own calculations in space group R-3.", "The crystal has moments on Cu, which has no U, and in our tests on such compounds the gap in r²SCAN+U was typically a third of HSE06's."]}, "run_times": {"this_property": ["HSE06 single point (8 atoms, 4×4×4 k-mesh, spin-polarised): 16 s on 16 vCPUs (AMD EPYC).", "r²SCAN+U single point with independent-particle optics, 2 runs (8 atoms, 7×7×7 k-mesh, spin-polarised): 12 s (1 k-point for the optics, 17 empty bands) and 83 s (30 empty bands, k·p interpolation between the k-points) on 4 vCPUs (AMD EPYC).", "Together these used 11 vCPU-minutes."]}}